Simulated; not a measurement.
{"formula": "CdSb2", "space_group": "Pna2_1", "property": "second-order optical susceptibility", "method": {"name": "r²SCAN perturbation theory to third order, for the electrons at low frequency with the ions held, on the structure from r²SCAN+rVV10", "program": "The DFT code, with our own scripts for the figures over directions", "known_error": "In our tests on CdTe, ZnGeP₂, GaAs and ZnO, whose gaps in r²SCAN are under 1.5 eV, the largest entries were 1.2, 1.2, 1.35 and 3.2 times those measured with infrared light (ZnO's by Zu et al., arXiv:2304.14532), and a smaller entry was far rougher."}, "notes": ["The response has local fields but no excitons, and keeps r²SCAN's own gap, which is about 0.9 eV on its k-mesh, though a mesh can miss the band edges.", "d is half of χ⁽²⁾, in Voigt's notation with x, y and z along a, b and c. Symmetry, and Kleinman's at low frequency, gives the entries that aren't listed, and all change sign in the inverted crystal.", "A powder's d is Kurtz and Perry's root mean square over orientations, which ignores phase matching. The largest d is a size, without its sign.", "A direction in square brackets is a lattice vector's.", "The values leave out spin–orbit coupling.", "The remaining notes are on the crystal's structure and ground state.", "Without spin–orbit coupling, a narrow gap in r²SCAN+rVV10 of a compound of Sb, Te, Hg or Tl can be too wide as well as too narrow."], "values": {"powder_d_pm_per_V": 62.7, "largest_d_with_pump_and_harmonic_polarised_alike_pm_per_V": 97.7, "light_polarised_for_that_d": "along [011]", "d_pm_per_V": {"d33": -70.1, "d32": -68.7, "d31": 59.8}, "refractive_indices_for_light_polarised": {"along a": 3.395, "along b": 3.486, "along c": 3.532}, "miller_ratio_pm_per_V": 0.046}, "structure": {"cell": {"a": 11.131, "b": 6.187, "c": 6.156}, "sites": [["Cd", "4a", 0.1482, 0.1068, 0], ["Sb", "4a", 0.0036, 0.7591, 0.1597], ["Sb", "4a", 0.142, 0.423, 0.3297]], "relaxed_in": "r²SCAN+rVV10", "starting_structure": "a guess, made by putting other elements into another crystal's structure, and relaxing or resizing it with learned potentials"}, "ground_state": {"method": "r²SCAN+rVV10", "program": "dft", "energy_above_hull_meV_per_atom": 38, "magnetic_order": "none"}, "notes_on_the_results": {"notes": ["Miller's ratio is the powder's d over the cube of the mean linear susceptibility. The run bounds its own numerical error at 0.10 pm/V in an entry of d.", "The remaining notes are on the crystal's structure and ground state.", "Another structure of this formula, one built by analogy with a form of CdAs₂, in space group I4_122, lies 18 meV per atom below the crystal."]}, "run_times": {"this_property": ["r²SCAN DFPT Raman tensors and χ⁽²⁾ with their ground state (12 atoms, 32 k-points, 600-point k-mesh for the density and further k-points of its own for the field's response): 55 min on 16 vCPUs (Intel Xeon)."]}}